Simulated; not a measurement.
{"step": "cyclo[CCHCHCHCHCH]* + O* → cyclo[CCCHCHCHCH]* + OH*", "face": "Ir(111)", "about": "Part of a network of reactions for the thermal atomic layer deposition of Ir on itself. The slab was cut from the crystal at rev-vdW-DF2's lattice (a = 3.859 Å), and is 11.1 Å thick, with its lowest 67% of atoms held. In rev-vdW-DF2's tests of this slab with Cl, CO and an adatom, a finer k-mesh than the energies' moved an energy of adsorption by up to 0.02 eV (1.0%), a wider cell (where the site was the same) by 0.05 eV (2.3%), and more held layers by 0.06 eV (2.9%), where the percentages are of those energies' mean size.", "method": "Plane-wave PAW DFT in our DFT code. rev-vdW-DF2 made the structures and vibrations, from starts that learned potentials proposed, and r²SCAN+rVV10, optB88-vdW and RPBE are single points on those structures. optB88-vdW is close kin to rev-vdW-DF2, so their agreement shows little, and RPBE has no dispersion, so it binds large fragments too weakly. A star marks what is adsorbed. Each fragment is alone in its cell on a clean face, where a film that grows is crowded and rough. Energies are electronic, with no zero-point energy unless they say so. The slab is Ir96, with its lowest 64 atoms held, in a cell of 1.03 nm² by 30 Å, with a dipole correction. Its k-mesh is 2×2 shifted for structures and 3×3 shifted for energies, which are extrapolated from a Gaussian smearing of 0.2 eV. Each energy had a search for lower electronic states. rev-vdW-DF2's also tested for a magnet, and the other methods have spin only where it found one. Wavenumbers are with the slab held still, so by the reduced mass the stretch of a bond to one of its atoms is too low, by up to about half where that atom is much the lighter. Reactants and products are each at their lowest found, and apart, from runs that aren't among those timed here. Atoms count as bonded within 1.22 times the sum of their covalent radii plus 0.1 Å, and hollows of different stacking aren't told apart.", "search": "The learned potential PET-MAD began 18 scans and 40 guesses with the bonds half made, and refined the lowest, which it also tried at 24 other places. Another learned potential climbed from 32 copies of the lowest tops. DFT tried 4 of the lowest paths, and a lower one may exist. Moves between sites and conformers are taken to be faster than the step. One calculator jumped between all these structures, which is the likely cause of any warning on its trajectory's energy.", "known_errors": ["Against 15 barriers of small molecules on Ru, Rh, Ir and NiAl, derived from measurements (three are those of functionals that match molecular beams, one of them RPBE), the mean absolute error was 0.41 eV (46% of the mean size) in rev-vdW-DF2, 0.50 (55%) in r²SCAN+rVV10, 0.35 (39%) in optB88-vdW and 0.16 (18%) in RPBE. On average rev-vdW-DF2 put the 7 from the gas 0.56 eV (77%) too low, the 5 splittings on the surface 0.29 eV (31%) too low and the 3 recombinations 0.28 eV (22%) too high. In rev-vdW-DF2, 29 differences between them of over 0.2 eV (0.87 on average) were 58% off, and 86% had the right sign. So rev-vdW-DF2 missed our pass mark (0.2 eV and 25%, with differences under 50% off and 85% right in sign). RPBE met it. Trends between faces are barely tested. No measured case had a halogen, a precursor or a large ligand, or was on Mo or a silicide.", "A random 162 steps were searched again on PET-MAD alone, about three times as hard and from another seed. In rev-vdW-DF2 its top was over 0.1 eV lower (about 14% of a typical barrier) in 24, and that much higher in 11. Only 10 of the lower ones were converged saddles that lead to the products, and those were at most 0.5 eV lower.", "As a test of the program alone, VASP made r²SCAN+rVV10 single points on the same structures for 1099 steps of smaller fragments without spin. Its barriers differed from our DFT code's by a mean 0.004 eV (0.6% of their mean size), and by at most 0.03."], "outcome": "The top is a saddle that was converged on DFT's forces, with a negative curvature along its mode. DFT relaxations from its two sides gave the structures before and after it. Those could stop at 0.05 eV/Å, so either may be a shelf and no true minimum.", "top_above_the_reactants_eV": {"rev-vdW-DF2": 1.55, "r²SCAN+rVV10": 1.65, "optB88-vdW": 1.5, "RPBE": 1.52, "range": "0.15 eV, 10% of their mean size (0.15 eV without RPBE)"}, "reaction_energy_eV": {"rev-vdW-DF2": 0.52, "r²SCAN+rVV10": 0.66, "optB88-vdW": 0.35, "RPBE": -0.05, "range": "0.71 eV, 180% of their mean size (0.31 eV without RPBE)", "signs": "differ, but only by RPBE's"}, "rates": {"about": "By transition-state theory, at kT/h over the highest in free energy of the top and the two sides, with no tunnelling, diffusion or count of equivalent paths. Where two fragments meet, a constant is per site, and is to be multiplied by both coverages. The adsorbate's atoms vibrate harmonically on a rigid slab, with imaginary modes and those under 50 cm⁻¹ raised to that, which understates the entropy of what is loosely bound.", "°C": [200, 300, 400], "forward": {"rev-vdW-DF2_zero_point_change_to_the_top_eV": -0.04, "rev-vdW-DF2_prefactor_over_the_top_at_300_°C_per_s": "2.5e+13", "log10_rate_constant_per_s": {"rev-vdW-DF2": [-2.8, 0.1, 2.1], "r²SCAN+rVV10": [-3.8, -0.7, 1.4], "optB88-vdW": [-2.3, 0.5, 2.5], "RPBE": [-2.4, 0.4, 2.4], "range": [1.5, 1.2, 1.1], "range_without_RPBE": [1.5, 1.2, 1.1]}}, "backward": {"rev-vdW-DF2_zero_point_change_to_the_top_eV": -0.04, "rev-vdW-DF2_prefactor_over_the_top_at_300_°C_per_s": "7.6e+11", "log10_rate_constant_per_s": {"rev-vdW-DF2": [1.3, 3.1, 4.4], "r²SCAN+rVV10": [1.8, 3.5, 4.8], "optB88-vdW": [0.0, 2.1, 3.5], "RPBE": [-4.4, -1.6, 0.4], "range": [6.2, 5.1, 4.4], "range_without_RPBE": [1.8, 1.4, 1.3]}}}, "in_rev-vdW-DF2": {"apart": {"cyclo[CCHCHCHCHCH]*": "C to 1 Ir (×6)", "O*": "O to 3 Ir", "cyclo[CCCHCHCHCH]*": "C to 2 Ir (×2)", "OH*": "O to 2 Ir"}, "along_the_path": {"before": {"eV_against_the_top_on_the_structures_mesh": -1.4, "parting_C2–H3_Å": 1.09, "forming_H3–O12_Å": 2.36, "bonded": "C to 1 Ir (×6); O to 3 Ir"}, "top": {"eV_against_the_top_on_the_structures_mesh": 0.0, "parting_C2–H3_Å": 2.31, "forming_H3–O12_Å": 0.98, "bonded": "C to 2 Ir; C to 1 Ir (×3); O to 2 Ir"}, "after": {"eV_against_the_top_on_the_structures_mesh": -0.97, "parting_C2–H3_Å": 2.56, "forming_H3–O12_Å": 0.98, "bonded": "C to 2 Ir (×2); O to 2 Ir"}}, "at_the_top": {"bonds_to_the_slab_Å": {"C1–Ir(s)": [2.13, 2.2], "C2–Ir(s)": [1.95], "C4–Ir(s)": [2.24], "C10–Ir(s)": [2.2], "O12–Ir(s)": [2.17, 2.17]}, "own_bonds_Å": {"C1–C2": 1.43, "C2–C4": 1.46, "C4–C6": 1.42, "C6–C8": 1.43, "C1–C10": 1.46, "C8–C10": 1.44}, "bader_charge_e": -0.76, "bader_charges_e": {"C1": -0.2, "C2": -0.21, "C4": -0.07, "C6": -0.05, "C8": -0.06, "C10": -0.07, "O12": -0.95}, "work_function_eV": {"clean": 5.75, "with_it": 4.65}, "d_band_centre_of_the_bonded_atoms_when_clean_eV": -2.13, "largest_move_of_a_slab_atom_Å": 0.21, "wavenumbers_cm-1": "162i 110 145 204 223 229 307 387 402 432 481 563 589 666 751 778 797 810 850 892 906 941 965 1025 1106 1126 1272 1309 1318 1395 1405 3062 3069 3076 3099 3449", "structure_Å": "C1 0.00 0.00 1.74; C2 0.42 -1.36 1.71; H3 -1.44 -2.67 2.12; C4 1.70 -1.87 2.22; H5 1.77 -2.88 2.61; C6 2.69 -0.89 2.51; H7 3.65 -1.17 2.93; C8 2.32 0.50 2.47; H9 3.06 1.24 2.77; C10 0.97 0.95 2.26; H11 0.69 1.97 2.53; O12 -2.21 -3.13 1.74; Ir(s) 1.36 0.62 0.12; Ir(s) -1.40 0.47 0.21; Ir(s) -0.12 -1.97 -0.06; Ir(s) 2.66 -1.90 0.20; Ir(s) -1.46 -4.27 0.05; Ir(s) -2.86 -1.93 0.06"}}, "run_times": ["a search for a fragment's poses with the learned potential PET-MAD (107 atoms): 302 s on 16 vCPUs (AMD EPYC).", "a search for a step's saddles with the learned potential PET-MAD (108 atoms): 2,135 s on 16 vCPUs (AMD EPYC).", "rev-vdW-DF2 search for a saddle and its ends in our DFT code, with the learned potential PET-MAD choosing the steps, 2 runs (108 atoms): 1,286 to 1,666 s each on 16 vCPUs (AMD EPYC).", "rev-vdW-DF2 relaxation of a slab in our DFT code (96 atoms): 58 s on 16 vCPUs (AMD EPYC).", "rev-vdW-DF2 single point on a slab in our DFT code, with a search for lower electronic states, 3 runs (96 to 108 atoms): 37 to 456 s each on 16 vCPUs (AMD EPYC).", "r²SCAN+rVV10 single point on a slab in our DFT code, with a search for lower electronic states, 2 runs (96 to 108 atoms): 276 to 305 s each on 16 vCPUs (AMD EPYC).", "optB88-vdW single point on a slab in our DFT code, with a search for lower electronic states, 2 runs (96 to 108 atoms): 70 to 84 s each on 16 vCPUs (AMD EPYC).", "RPBE single point on a slab in our DFT code, with a search for lower electronic states, 2 runs (96 to 108 atoms): 52 to 57 s each on 16 vCPUs (AMD EPYC).", "searches for saddles and their ends with a learned potential, and not DFT (108 atoms): 21 s on one shared H100.", "rev-vdW-DF2 force constants of an adsorbate by finite differences in our DFT code, 2 runs (108 atoms): 968 to 1,188 s each on 16 vCPUs (AMD EPYC)."]}